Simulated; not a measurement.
{"material": "Al0.67Sc0.33N with Be on 4.17% of the cation sites and O on 4.17% of the anion sites, stress-free", "series": ["Wurtzites with 2 Be on cation sites and 2 O on anion sites, in a cell of 48 formula units, stress-free: the host changes", "Al0.67Sc0.33N with 2 X on cation sites and 2 O on anion sites, in a cell of 48 formula units, stress-free: the element X changes", "Al0.67Sc0.33N with n Be on cation sites and n O on anion sites, in a cell of 48 formula units, stress-free: the number n changes"], "method": "Plane-wave PAW DFT in our DFT code, with static nuclei, in a neutral periodic cell of 48 formula units, Al30Sc16Be2N46O2. Structures were searched with the learned potential PET-MAD, which also proposed the steps, and relaxed on r²SCAN+rVV10's forces at the k-point (¼, ¼, ¼). Values in r²SCAN, PBEsol and LDA are each relaxed again in that functional, on its own lattice, and HSE06's are single points on the r²SCAN+rVV10 structures. Energies, gaps and charges are taken on four k-points that include Γ, after a search for lower electronic states, which also tries spin in the main method, and in the others if the gap is narrow. A gap is between the last filled and the first empty level there, a defect's included. The smooth cutoff is centred at 570 eV, or 510 eV in HSE06. The cell's size and c/a are free, and it keeps its hexagonal or cubic shape. The cations are in one fixed quasi-random arrangement. Coordinations are Hoppe's effective ones, with their weighted bond lengths. PET-MAD tried each compensating vacancy or guest anion on each site in turn, separately in each stress-free phase. The layered structure is the wurtzite's own cell, relaxed with each column's mean buckling held at zero, so it needn't be a minimum. Rock salt and zinc blende have a quasi-random arrangement of their own. Two cells' levels are lined up by the mean electrostatic potential at their N atoms. There is no vibrational, surface or interface energy.", "known_errors": ["The checks against measurements give mean differences, for r²SCAN+rVV10 unless another method is named. Our marks were set beforehand. A value's is in brackets, and changes between compositions or stresses have to be within 50% of their size, with 80% going the right way.", "The lattice constant a, against AlScN and GaScN films: 0.8% off on 13 values (mark 1%); the changes are 31% off; 9 of 9 go the right way. This met our marks.", "The ratio c/a, against AlScN, AlBN, GaScN and ZnMgO films: 0.9% off on 20 values (mark 1.5%); the changes are 33% off; 12 of 12 go the right way. This met our marks.", "The HSE06 gap, against AlScN, AlBN, AlYN and ZnMgO films: 12% off on 13 values (mark 10%); the changes are 39% off; 7 of 8 go the right way. This missed our marks.", "The dopant's share past which rock salt is lower than wurtzite, against where it first appears in films: 33% off on 4 values (mark 25%). This missed our marks. It's 49% against 35 to 40% in AlScN, 37% against 58% in ZnMgO, and 19% against 30% in AlCrN.", "Other dopants weren't checked, nor the effects of vacancies or strain.", "VASP's r²SCAN+rVV10 differs by 1% on 7 energies (of 339 meV per formula unit on average).", "In undoped crystals, on 33 energies (of 350 meV per formula unit on average), the differences from the RPA are 3% for r²SCAN+rVV10, 5% for r²SCAN, 9% for PBEsol, 6% for LDA and 4% for HSE06.", "A doped cell's stress-free phases are searched twice, the second time harder. So a lower form may remain.", "Another quasi-random arrangement of the dopants changed 36 energies between phases by 5% on average, and 27 meV per formula unit at most."], "energy_over_the_wurtzite_phase_meV_per_formula_unit": {"layered hexagonal (held flat)": {"r²SCAN+rVV10": 89.1, "r²SCAN": 99.6, "PBEsol": 54.3, "LDA": 44.9, "HSE06": 89.3, "methods_agree_on_the_sign": "yes"}, "rock salt": {"r²SCAN+rVV10": 115.0, "r²SCAN": 159.0, "PBEsol": 42.5, "LDA": 19.2, "HSE06": 124.8, "methods_agree_on_the_sign": "yes"}, "zinc blende": {"r²SCAN+rVV10": 106.7, "r²SCAN": 105.7, "PBEsol": 101.8, "LDA": 106.1, "HSE06": 110.6, "methods_agree_on_the_sign": "yes"}}, "lowest_of_these": {"r²SCAN+rVV10": "wurtzite", "r²SCAN": "wurtzite", "PBEsol": "wurtzite", "LDA": "wurtzite", "HSE06": "wurtzite"}, "changes": {"from": "AlN with Sc on 33.3% of the cation sites, stress-free", "the layered hexagonal (held flat) phase's energy over the wurtzite phase's, in meV per formula unit": {"r²SCAN+rVV10": 13.5, "r²SCAN": 13.3, "PBEsol": 13.6, "LDA": 13.9, "HSE06": 15.2, "methods_agree_on_the_sign": "yes"}, "the rock salt phase's energy over the wurtzite phase's, in meV per formula unit": {"r²SCAN+rVV10": 13.1, "r²SCAN": 11.6, "PBEsol": 16.1, "LDA": 15.9, "HSE06": 15.8, "methods_agree_on_the_sign": "yes"}, "the zinc blende phase's energy over the wurtzite phase's, in meV per formula unit": {"r²SCAN+rVV10": 3.1, "r²SCAN": 3.6, "PBEsol": 2.9, "LDA": 2.9, "HSE06": 3.7, "methods_agree_on_the_sign": "yes"}, "the wurtzite phase's gap, in eV": {"r²SCAN+rVV10": -0.05, "r²SCAN": -0.06, "PBEsol": -0.05, "LDA": -0.06, "HSE06": -0.03, "methods_agree_on_the_sign": "too close to tell"}, "the wurtzite phase's last filled and first empty levels, in eV": {"HSE06": [0.03, 0.0]}}, "phases": {"wurtzite": {"search": "PET-MAD relaxed 171 starts, of which 171 kept this phase, and r²SCAN+rVV10 refined 18.", "r²SCAN+rVV10": {"a_A": 3.262, "c_A": 4.965, "c_over_a": 1.522, "mean_u": 0.3944, "least_and_most_buckling_of_a_column_A": [0.32, 0.72], "volume_per_cation_site_A3": 22.88, "by_element": {"Al": {"coordination": 4.0, "bond_A": 1.902, "bader_charge_e": 2.5}, "Sc": {"coordination": 4.0, "bond_A": 2.072, "bader_charge_e": 1.89}, "Be": {"coordination": 2.9, "bond_A": 1.72, "bader_charge_e": 1.73}, "N": {"coordination": 3.7, "bond_A": 1.931, "bader_charge_e": -2.29}, "O": {"coordination": 3.1, "bond_A": 1.926, "bader_charge_e": -1.58}}}, "r²SCAN": {"a_A": 3.265, "c_A": 4.984}, "PBEsol": {"a_A": 3.269, "c_A": 4.943}, "LDA": {"a_A": 3.245, "c_A": 4.885}, "gap_eV": {"r²SCAN+rVV10": 3.65, "r²SCAN": 3.69, "PBEsol": 3.14, "LDA": 3.08, "HSE06": 4.55}, "lowest_sites_found": [{"what": "O", "bonded_sites": ["Be", "Sc", "Sc", "Sc"], "nearest_dopant_A": 2.0}, {"what": "O", "bonded_sites": ["Al", "Al", "Al", "Be"], "nearest_dopant_A": 2.0}]}, "layered hexagonal (held flat)": {"r²SCAN+rVV10": {"a_A": 3.417, "c_A": 4.29, "c_over_a": 1.256, "mean_u": 0.5, "least_and_most_buckling_of_a_column_A": [0.0, 0.0], "volume_per_cation_site_A3": 21.69, "by_element": {"Al": {"coordination": 4.5, "bond_A": 1.967, "bader_charge_e": 2.51}, "Sc": {"coordination": 4.8, "bond_A": 2.105, "bader_charge_e": 1.88}, "Be": {"coordination": 2.7, "bond_A": 1.777, "bader_charge_e": 1.74}, "N": {"coordination": 4.5, "bond_A": 1.999, "bader_charge_e": -2.3}, "O": {"coordination": 3.7, "bond_A": 1.998, "bader_charge_e": -1.67}}}, "r²SCAN": {"a_A": 3.427, "c_A": 4.289}, "PBEsol": {"a_A": 3.427, "c_A": 4.267}, "LDA": {"a_A": 3.396, "c_A": 4.232}, "gap_eV": {"r²SCAN+rVV10": 1.97, "r²SCAN": 1.97, "PBEsol": 1.56, "LDA": 1.51, "HSE06": 2.81}, "last_filled_and_first_empty_levels'_shifts_from_the_wurtzite_phase_eV": {"HSE06": [1.24, -0.49]}}, "rock salt": {"search": "PET-MAD relaxed 171 starts, of which 171 kept this phase, and r²SCAN+rVV10 refined 18.", "r²SCAN+rVV10": {"a_A": 4.212, "volume_per_cation_site_A3": 18.68, "by_element": {"Al": {"coordination": 5.8, "bond_A": 2.06, "bader_charge_e": 2.52}, "Sc": {"coordination": 5.9, "bond_A": 2.159, "bader_charge_e": 1.9}, "Be": {"coordination": 3.0, "bond_A": 1.746, "bader_charge_e": 1.73}, "O": {"coordination": 4.4, "bond_A": 2.065, "bader_charge_e": -1.63}, "N": {"coordination": 5.6, "bond_A": 2.075, "bader_charge_e": -2.31}}}, "r²SCAN": {"a_A": 4.219}, "PBEsol": {"a_A": 4.209}, "LDA": {"a_A": 4.174}, "gap_eV": {"r²SCAN+rVV10": 1.84, "r²SCAN": 1.86, "PBEsol": 1.35, "LDA": 1.28, "HSE06": 2.64}, "last_filled_and_first_empty_levels'_shifts_from_the_wurtzite_phase_eV": {"HSE06": [1.06, -0.85]}, "lowest_sites_found": [{"what": "O", "bonded_sites": ["Al", "Al", "Al", "Be", "Sc", "Sc"], "nearest_dopant_A": 2.1}, {"what": "O", "bonded_sites": ["Al", "Al", "Al", "Be", "Sc", "Sc"], "nearest_dopant_A": 2.1}]}, "zinc blende": {"search": "PET-MAD relaxed 171 starts, of which 171 kept this phase, and r²SCAN+rVV10 refined 16.", "r²SCAN+rVV10": {"a_A": 4.519, "volume_per_cation_site_A3": 23.07, "by_element": {"Al": {"coordination": 4.0, "bond_A": 1.906, "bader_charge_e": 2.48}, "Sc": {"coordination": 4.0, "bond_A": 2.069, "bader_charge_e": 1.87}, "Be": {"coordination": 3.0, "bond_A": 1.734, "bader_charge_e": 1.73}, "N": {"coordination": 3.8, "bond_A": 1.937, "bader_charge_e": -2.28}, "O": {"coordination": 2.8, "bond_A": 1.899, "bader_charge_e": -1.6}}}, "r²SCAN": {"a_A": 4.526}, "PBEsol": {"a_A": 4.52}, "LDA": {"a_A": 4.483}, "gap_eV": {"r²SCAN+rVV10": 3.22, "r²SCAN": 3.25, "PBEsol": 2.75, "LDA": 2.75, "HSE06": 4.01}, "last_filled_and_first_empty_levels'_shifts_from_the_wurtzite_phase_eV": {"HSE06": [-0.2, -0.74]}, "lowest_sites_found": [{"what": "O", "bonded_sites": ["Al", "Be", "Sc", "Sc"], "nearest_dopant_A": 2.0}, {"what": "O", "bonded_sites": ["Al", "Al", "Be", "Sc"], "nearest_dopant_A": 2.0}]}}, "r²SCAN+rVV10_structure_of_the_wurtzite_phase": {"cell_A": [[9.785, 0.0, 0.0], [0.0, 11.299, 0.0], [0.0, 0.0, 9.93]], "fractional_positions": {"Al": "0.9983 0.0088 0.0007; 0.1657 0.2431 0.9993; 0.9972 0.1598 0.2504; 0.9937 0.0047 0.5040; 0.1514 0.2528 0.5002; 0.9965 0.1635 0.7512; 0.1594 0.4121 0.7525; 0.1571 0.9234 0.2569; 0.9878 0.4960 0.5134; 0.9954 0.6700 0.7456; 0.1601 0.9174 0.7502; 0.3330 0.1673 0.2610; 0.5088 0.4073 0.2595; 0.5112 0.2471 0.4985; 0.3395 0.4942 0.0068; 0.5023 0.7458 0.0000; 0.5101 0.9178 0.2581; 0.5129 0.7478 0.5060; 0.5041 0.9099 0.7468; 0.8327 0.2499 0.9950; 0.6704 0.1599 0.2565; 0.6737 0.9954 0.5041; 0.8325 0.2444 0.5020; 0.6725 0.1576 0.7458; 0.6611 0.4972 0.9966; 0.8377 0.9194 0.2579; 0.6796 0.4999 0.5097; 0.8303 0.7488 0.5044; 0.6730 0.6691 0.7531; 0.8392 0.9185 0.7467", "Sc": "0.1600 0.4098 0.2369; 0.9960 0.4946 0.9746; 0.1570 0.7533 0.0093; 0.1566 0.7502 0.4848; 0.3332 0.9972 0.0014; 0.5025 0.2519 0.9984; 0.3364 0.9968 0.4855; 0.3291 0.1657 0.7316; 0.5108 0.4171 0.7379; 0.3379 0.6703 0.2421; 0.3309 0.4919 0.4868; 0.3310 0.6661 0.7474; 0.6704 0.9987 0.9935; 0.8324 0.4110 0.2486; 0.8348 0.7548 0.9976; 0.6737 0.6667 0.2473", "Be": "0.9907 0.7009 0.2755; 0.8294 0.4544 0.7682", "N": "0.9972 0.0016 0.1931; 0.1652 0.2299 0.1919; 0.9934 0.1656 0.4424; 0.1409 0.4122 0.4443; 0.0005 0.0035 0.6938; 0.1426 0.2549 0.6900; 0.9978 0.1720 0.9414; 0.1812 0.4061 0.9516; 0.1489 0.7569 0.2254; 0.9790 0.6546 0.4438; 0.1488 0.9290 0.4438; 0.9927 0.5002 0.7122; 0.1528 0.7562 0.6998; 0.9982 0.6669 0.9324; 0.1531 0.9263 0.9422; 0.3367 0.9995 0.2236; 0.5030 0.2423 0.2124; 0.3301 0.1848 0.4567; 0.5223 0.4102 0.4542; 0.3336 0.9833 0.6988; 0.5190 0.2392 0.6891; 0.3255 0.1692 0.9405; 0.4986 0.4254 0.9447; 0.3469 0.4860 0.2062; 0.5071 0.7654 0.1883; 0.3484 0.6725 0.4544; 0.5210 0.9076 0.4474; 0.3184 0.4892 0.6938; 0.5151 0.7496 0.6955; 0.3375 0.6591 0.9689; 0.5007 0.9015 0.9359; 0.6712 0.9992 0.2052; 0.8331 0.2351 0.1886; 0.6718 0.1599 0.4482; 0.8326 0.4075 0.4589; 0.6696 0.9950 0.6978; 0.6787 0.1710 0.9324; 0.8150 0.4096 0.9347; 0.6573 0.4896 0.1878; 0.8501 0.7601 0.2058; 0.6708 0.6626 0.4552; 0.8364 0.9160 0.4513; 0.6891 0.5106 0.6980; 0.8336 0.7545 0.6990; 0.6589 0.6595 0.9475; 0.8483 0.9268 0.9348", "O": "0.9940 0.4988 0.1781; 0.8339 0.2197 0.6844"}}, "run_times": ["one phase's search with PET-MAD, and its r²SCAN+rVV10 relaxations in our DFT code, 6 runs (96 atoms): 776 to 1,893 s each on 8 vCPUs (AMD EPYC, Intel Xeon).", "one route's r²SCAN+rVV10 relaxations and elastic bands in our DFT code, with starts and steps from PET-MAD (96 atoms): 1,181 s on 8 vCPUs (Intel Xeon).", "r²SCAN+rVV10 single points in our DFT code, with a search for lower electronic states and Bader charges (96 atoms): 1,736 s on 8 vCPUs (Intel Xeon).", "the phases, bands and saddle relaxed again in r²SCAN, in our DFT code, with steps from PET-MAD (96 atoms): 1,683 s on 8 vCPUs (Intel Xeon).", "r²SCAN single points in our DFT code, with a search for lower electronic states (96 atoms): 318 s on 8 vCPUs (AMD EPYC).", "the phases, bands and saddle relaxed again in PBEsol, in our DFT code, with steps from PET-MAD (96 atoms): 709 s on 8 vCPUs (Intel Xeon).", "PBEsol single points in our DFT code, with a search for lower electronic states (96 atoms): 182 s on 8 vCPUs (Intel Xeon).", "the phases, bands and saddle relaxed again in LDA, in our DFT code, with steps from PET-MAD (96 atoms): 639 s on 8 vCPUs (Intel Xeon).", "LDA single points in our DFT code, with a search for lower electronic states (96 atoms): 115 s on 8 vCPUs (Intel Xeon).", "HSE06 single points in our DFT code, with a search for lower electronic states (96 atoms): 37 s on one H100."]}